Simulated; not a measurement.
{"formula": "TlErIn2Br6", "space_group": "R3", "property": "effective masses", "method": {"name": "r²SCAN+rVV10 without spin–orbit coupling or phonons, as the bare bands' conductivity masses, averaged over each edge's carriers at 300 K", "program": "Our DFT code and BoltzTraP2 26.3.1"}, "notes": ["A carrier's mass is the harmonic mean over directions.", "The distance to the next band is the least at one k-point, among the states within 0.1 eV of the edge.", "Spin–orbit coupling on its heavy atoms can change the masses markedly.", "Real 4f levels, which are left out, can lie within the gap, and then take the place of a band edge.", "Coordinates of k are in the reciprocal axes of the conventional cell.", "The remaining notes are on the crystal's structure and ground state.", "Er is calculated as trivalent, with its 4f electrons held in the core, so their moment and levels are left out. Its PAW file is pslibrary's, regenerated with an added f projector that was set by agreement with VASP.", "The gap in r²SCAN+rVV10 is usually too narrow, but the 4f levels that are left out, above all Pr's and Tb's, can really lie inside a wide gap, and make the real one narrower still.", "With spin–orbit coupling a gap in r²SCAN+rVV10 is usually too narrow, so it needn't be nearer the real one than the gap without.", "The ground state's values with spin–orbit coupling are our DFT code's without it, plus the changes that VASP finds in r²SCAN, since our DFT code can't add it with our PAW files that hold 4f electrons in the core."], "caution": "Some of these results are doubtful; see the notes after them.", "values": {"electron_mass_mₑ": 1.3, "electron_masses_by_direction_mₑ": {"in the ab plane": 1.8, "along c": 0.79}, "electron_density_of_states_mass_mₑ": 4.0, "effective_density_of_conduction_states_at_300_K_per_cm3": 2e+20, "conduction_bottom_at": "near k = (0.44, −0.22, 1.33)", "distance_to_the_next_conduction_band_eV": 0.43, "hole_mass_mₑ": 3.1, "hole_masses_by_direction_mₑ": {"in the ab plane": 3.7, "along c": 2.4}, "hole_density_of_states_mass_mₑ": 3.3, "effective_density_of_valence_states_at_300_K_per_cm3": 1.5e+20, "valence_top_at": "zone-boundary point k = (0, 0, 1.5)", "distance_to_the_next_valence_band_eV": 0.07}, "structure": {"cell": {"a": 8.27, "c": 17.556}, "sites": [["Tl", "3a", 0, 0, 0], ["Er", "3a", 0, 0, 0.473], ["In", "3a", 0, 0, 0.2372], ["In", "3a", 0, 0, 0.7618], ["Br", "9b", 0.0222, 0.4136, 0.2186], ["Br", "9b", 0.0753, 0.6686, 0.0386]], "relaxed_in": "r²SCAN+rVV10", "starting_structure": "a calculated one from the Alexandria database"}, "ground_state": {"method": "r²SCAN+rVV10", "program": "our DFT code", "energy_above_hull_meV_per_atom": 39, "magnetic_order_without_4f_moments": "none"}, "notes_on_the_results": {"notes": ["The remaining notes are on the crystal's structure and ground state.", "The crystal's relaxation moved far from the starting structure.", "The ground state's band edges weren't searched for again with spin–orbit coupling, so its gap with that may be too wide."], "on_the_method": {"known_error": "We have no test on bands as narrow as its holes', whose masses depend strongly on the functional, and whose real carriers often hop as small polarons."}}, "run_times": {"this_property": ["Our DFT code, r²SCAN+rVV10 single point with band energies, 2 runs (10 atoms, 3×3×3 k-mesh): 12 s (bands at 1 k-point) and 24 s (bands at 30 k-points) on 4 vCPUs (Intel Xeon).", "Our DFT code, r²SCAN+rVV10 single point with band energies, 4 runs (10 atoms, 3×3×3 k-mesh): from 14 s (bands at 320 k-points) to 24 s (bands at 223 k-points) on 16 vCPUs, summing to 81 s.", "BoltzTraP2, band interpolation and Boltzmann transport (10 atoms, 4 bands, 468 irreducible k-points): 3 s on 4 vCPUs (AMD EPYC).", "Together these used 24 vCPU-minutes."]}}